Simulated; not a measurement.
{"formula": "BaCd2Sb2", "space_group": "P-3m1", "property": "refractive index and optical absorption", "method": {"name": "r²SCAN+rVV10 by independent particles, moved to HSE06's gap, without excitons, local fields, phonons or spin–orbit coupling", "program": "dft", "known_error": "In our test on PbTe, whose gap spin–orbit coupling nearly closes, this method falsely made it a solar cell of 28% efficiency."}, "notes": ["If p, d or f levels of Sb form a band edge, spin–orbit coupling mixes them, which can brighten a weak or forbidden transition, though not one that parity forbids, and can shrink the spread between polarisations.", "The remaining notes are on the crystal's structure and ground state.", "With spin–orbit coupling a gap in r²SCAN+rVV10 is usually too narrow, so it needn't be nearer the real one than the gap without."], "caution": "Some of these results are doubtful; see the notes after them.", "values": {"refractive_index_at_long_wavelengths": 3.61, "electronic_permittivity": 13.0, "refractive_index_at_589_nm": 4.78, "refractive_index_at_589_nm_by_polarisation": {"across c": 4.63, "along c": 5.08}, "birefringence_at_long_wavelengths": 0.258, "birefringence_at_589_nm": 0.445, "abbe_number": null, "onset_of_direct_absorption_at_1_per_μm_eV": 0.69, "onset_above_band_gap_eV": 0.16, "onset_of_direct_absorption_at_10_per_μm_eV": 1.77, "direct_absorption_at_589_nm_per_μm": 18, "efficiency_of_an_ideal_solar_cell_0.5_μm_thick_by_direct_absorption_percent": 14.1}, "structure": {"cell": {"a": 4.789, "c": 8.084}, "sites": [["Ba", "1a", 0, 0, 0], ["Cd", "2d", "1/3", "2/3", 0.3688], ["Sb", "2d", "1/3", "2/3", 0.7369]], "relaxed_in": "r²SCAN+rVV10", "starting_structure": "a calculated one from the Materials Project"}, "ground_state": {"method": "r²SCAN+rVV10", "program": "dft", "energy_above_hull_meV_per_atom": 0, "magnetic_order": "none"}, "notes_on_the_results": {"notes": ["Spin–orbit coupling takes much of HSE06's gap, so this spectrum, which lacks it, may be far from the real one.", "Every transition is moved up by 0.25 eV, which makes the least direct gap 0.55 eV, as in HSE06. That is also its band gap, to within 0.02 eV.", "The transition across r²SCAN+rVV10's least direct gap, at Γ, is forbidden or nearly so: its Kane energy 2|p|²/m is under 0.01 eV. The first transition at that point whose mean Kane energy is 1 eV or more lies 0.76 eV higher.", "Some polarisation reaches 1 per μm at 0.66 eV, and at 1.42 eV all of them do, a spread of 0.76 eV. By axis, it is first reached at 0.66 eV across c and 1.42 eV along c.", "Up to 8 eV, the mean ε₂, smoothed by 0.1 eV, has peaks of 16 at 2.3 eV and 19 at 3.3 eV.", "Light of 589 nm lies above the direct gap, so the index there is the real part of a complex one, which we haven't tested and which can change fast with the wavelength. The mean index doesn't rise from 656 nm to 486, where it is 4.31 and 3.92, so it has no Abbe number.", "Sunlight (AM1.5G) offers 65.8 mA/cm² above the band gap of 0.53 eV, of which a film 500 nm thick on a mirror, with no reflection at its front, absorbs 57.7. With only the radiative loss of a perfect absorber with that gap, a film's efficiency would be 14.1%.", "Spin–orbit coupling, which is left out, narrows the least direct gap by 0.23 eV, and may move the onsets by as much. A solar cell's efficiency could be far from this one.", "The onsets share the error of HSE06's gap. In our tests on 27 semiconductors to which it gave under 1 eV, HSE06 missed the measured gap by 0.2 eV on average.", "The remaining notes are on the crystal's structure and ground state.", "Learned potentials relaxed some other structures of this formula and put them higher, and DFT didn't calculate them, so one may still be lower.", "In r²SCAN+rVV10, a gap as narrow as this crystal's is often half the real one, or less."]}, "run_times": {"this_property": ["HSE06 single point with band energies, 2 runs (5 atoms, 144 k-points): 20 s (bands at 1 k-point) and 27 s (bands at 4 k-points) on 16 vCPUs (AMD EPYC).", "r²SCAN+rVV10 single point with independent-particle optics (5 atoms, 243 k-points, 74 bands, k·p interpolation between the k-points): 33 s on 4 vCPUs (AMD EPYC).", "r²SCAN+rVV10 single point with independent-particle optics (5 atoms, 243 k-points, 1 k-point for the optics, 13 empty bands): 14 s on 4 vCPUs (AMD EPYC).", "Together these used 16 vCPU-minutes."]}}